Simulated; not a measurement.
{"formula": "C12H12Cl4Cu2N6", "space_group": "C2/c", "property": "surface energy and band edges", "of": {"face": "(0 0 1)", "termination": "H, with CH at 1.02 Å, H (out of CuH) at 1.35 Å, C (out of C2H) at 1.57 Å, C at 1.74 Å, Cl at 2.05 Å, N at 2.82 Å, C (out of CCl) at 3.02 Å, CH (out of C2H) at 3.57 Å, Cu (out of CuH) at 3.84 Å, C at 4.91 Å and NH2Cl at 5.31 Å beneath it as cut"}, "method": {"name": "r²SCAN+rVV10 on a slab, with HSE06 for the band edges that are marked so", "program": "dft", "known_error": "Magnets with a gap are untested, and on ten faces of other crystals ionisation energies were on average 0.8 eV too low in r²SCAN and 0.4 eV off in HSE06, and up to 1.7 and 1.1 too low."}, "notes": ["The slab was started in the crystal's magnetic order, and no other was tried at the face.", "Layers, chains or molecules can stay where the learned potential left them, with forces under the limit, so the outer atoms' moves are unsure.", "The moments are sizes, for each element's outermost atoms, however deep those lie. Each is within a sphere whose radius is about 0.4 of its atom's shortest bond, so a change in that bond at the face changes the value by that alone.", "The cut isn't flat, but goes round some atoms.", "The cut breaks 3.3 Cu–Cl (2.71 Å) bonds per nm², besides 3.3 H–Cl (2.26 Å) contacts, for the two new faces together.", "The slab's atoms weren't shaken in DFT, so any distortion that orders the orbitals at the face may have been missed. In our tests with a U on six faces whose ions have a choice of orbitals, shaking lowered two surface energies, by 12 and 23%.", "The slab is bare and stoichiometric. A learned potential (PET-OMat) chose its cut and starting positions, from which r²SCAN+rVV10 relaxed it, with its middle held. A reconstruction may have been missed.", "The remaining notes are on the crystal's structure and ground state.", "r²SCAN binds monovalent Cu in halides too weakly against divalent Cu and the metal, by 0.3 to 0.5 eV for each Cu atom in our tests against measurement. So it makes the real CuCl, CuBr and CuI unstable, and halides with less Cu too stable.", "Without a U, the gap in r²SCAN+rVV10 of a compound with moments on an open d shell can be several times too narrow.", "r²SCAN+rVV10 can choose the wrong magnetic order, or give one to a crystal that really has none."], "caution": "Some of these results are doubtful; see the notes after them.", "values": {"surface_energy_J_per_m2": 0.26, "ionisation_energy_eV": 5.16, "electron_affinity_eV": 3.93, "ionisation_energy_hse06_eV": 5.9, "electron_affinity_hse06_eV": 3.03, "gap_at_face_eV": 1.23, "tensile_surface_stress_averaged_over_directions_N_per_m": 0.3, "outer_atoms_move_out_from_slab_middle_A": {"H": 0.21}, "moment_within_spheres_of_topmost_atoms_μB": {"Cu": 0.57}, "their_moment_within_spheres_in_the_crystal_μB": {"Cu": 0.59}}, "structure": {"cell": {"a": 15.321, "b": 7.832, "c": 15.164, "beta": 115.75}, "sites": [["Cu", "8f", 0.1318, 0.1683, 0.4071], ["C", "8f", 0.0135, 0.1869, 0.6153], ["C", "8f", 0.0303, 0.2968, 0.0699], ["C", "8f", 0.0494, 0.3414, 0.1709], ["C", "8f", 0.0755, 0.2621, 0.9388], ["C", "8f", 0.0776, 0.1682, 0.5734], ["C", "8f", 0.0974, 0.3212, 0.0326], ["N", "8f", 0.0139, 0.281, 0.2997], ["N", "8f", 0.0556, 0.2189, 0.4822], ["N", "8f", 0.1259, 0.4351, 0.2253], ["H", "8f", 0.035, 0.1392, 0.6888], ["H", "8f", 0.1285, 0.2742, 0.9099], ["H", "8f", 0.1477, 0.1085, 0.6126], ["H", "8f", 0.147, 0.4457, 0.2985], ["H", "8f", 0.1668, 0.3814, 0.0751], ["H", "8f", 0.1767, 0.4663, 0.2019], ["Cl", "8f", 0.1801, 0.0419, 0.3029], ["Cl", "8f", 0.2421, 0.4551, 0.4614]], "relaxed_in": "r²SCAN+rVV10", "starting_structure": "a measured one from the Crystallography Open Database", "slab": {"atoms": 216, "thickness_A": 41.0, "surface_cell": {"a": 8.6, "b": 8.6, "gamma": 54.2}}}, "ground_state": {"method": "r²SCAN+rVV10", "program": "dft", "energy_above_hull_meV_per_atom": 215, "magnetic_order": "antiferromagnetic"}, "notes_on_the_results": {"notes": ["Relaxing moves H atoms by up to 1.5 Å, so the values are of a face that has rearranged, and may no longer end as it was cut.", "Another cut of this face gives 0.26 J/m².", "The remaining notes are on the crystal's structure and ground state.", "Its volume ends 5% smaller than in the measured structure from which it began. The calculation leaves out thermal and zero-point expansion."]}, "run_times": {"this_property": ["The learned potential PET-OMat, first guess at the structure, which DFT may not use (72 atoms): 31 s on 4 vCPUs (Intel Xeon).", "The learned potential PET-OMat, screening and relaxations of candidate slabs, 6 runs: from 9 s (at most 96 atoms) to 6.1 min (at most 200 atoms, 3 faces) on 16 vCPUs (Intel Xeon), summing to 15 min.", "r²SCAN+rVV10 relaxation in a fixed cell, 8 runs (spin-polarised, cell with vacuum): from 2.9 min (144 atoms, 6 k-points, 12 steps) to 9.5 min (216 atoms, 6 k-points, 13 steps) on 16 vCPUs, summing to 40 min.", "r²SCAN+rVV10 single point, 15 runs (spin-polarised): from 20 s (72 atoms, 18 k-points) to 5.7 min (216 atoms, 9 k-points, cell with vacuum) on 16 vCPUs, summing to 25 min.", "r²SCAN+rVV10 single point with band energies, 5 runs (spin-polarised): from 61 s (72 atoms, 12 k-points, bands at 1 k-point) to 11 min (216 atoms, 9 k-points, bands at 20 k-points, cell with vacuum) on 16 vCPUs, summing to 25 min.", "HSE06 single point with band energies (72 atoms, 12 k-points, bands at 4 k-points, spin-polarised): 1.9 min on 32 vCPUs (Intel Xeon).", "HSE06 single point, 4 runs (144 atoms, spin-polarised, cell with vacuum): from 3.1 min (2 k-points) to 9.2 min (4 k-points) on 16 vCPUs (AMD EPYC), summing to 21 min.", "Together these used 35 vCPU-hours.", "These runs were for 4 cuts of its faces together."]}}